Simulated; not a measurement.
{"formula": "HfCuSiAs", "space_group": "P4/nmm", "property": "relaxed structure and formation energy", "method": {"name": "r²SCAN", "program": "dft", "known_error": "On compounds other than oxides and halides in our tests, it missed measured formation enthalpies by 0.06 eV per atom and volumes by 1.6% on average. Its competing phases and elements may have used any of our builds. Put on one zero, their energies agreed within 0.13 meV per atom in nine of ten, but about one magnetic run in fifty ended in another state."}, "notes": ["A learned potential took the relaxation's first steps, and DFT finished it. No distortion of lower symmetry was looked for, except any that an order of spins or orbitals brings, so the crystal may be unstable against one.", "The values with spin–orbit coupling rest on a further run, with no atom moved. All the others leave it out.", "The hull is built from a list of measured and predicted phases of these elements, in the same method. Most of those were relaxed by a learned potential and then loosely by DFT, which in a few left the potential's cell as it was.", "In our tests the cohesive energies of 22 transition metals missed by 0.4 eV per atom on average, and a compound carries its elements' errors in proportion.", "The states at the Fermi level are averaged over about 0.1 eV.", "Our list of phases has no other structure of this formula, so none was compared."], "structure": {"origin_choice": 2, "cell": {"a": 3.622, "c": 9.675}, "sites": [["Hf", "2c", 0.25, 0.25, 0.2813], ["Cu", "2a", 0.75, 0.25, 0], ["Si", "2b", 0.75, 0.25, 0.5], ["As", "2c", 0.25, 0.25, 0.8211]], "relaxed_in": "r²SCAN", "before_relaxation": {"source": "a calculated one from the Materials Project", "space_group": "P4/nmm", "origin_choice": 2, "cell": {"a": 3.655, "c": 9.571}, "sites": [["Hf", "2c", 0.25, 0.25, 0.28], ["Cu", "2a", 0.75, 0.25, 0], ["Si", "2b", 0.75, 0.25, 0.5], ["As", "2c", 0.25, 0.25, 0.8185]]}}, "values": {"formation_energy_eV_per_atom": -0.589, "energy_above_hull_meV_per_atom": 12, "cohesive_energy_eV_per_atom": 5.04, "band_gap_eV": 0.0, "states_at_fermi_level_per_eV_per_atom": 0.15, "unenhanced_sommerfeld_coefficient_mJ_per_K2_per_mol_of_atoms": 0.35, "density_g_per_cm3": 9.03, "volume_Å3_per_atom": 15.86, "magnetic_order": "none", "formation_energy_with_spin_orbit_eV_per_atom": -0.586, "band_gap_with_spin_orbit_eV": 0.0, "states_at_fermi_level_with_spin_orbit_per_eV_per_atom": 0.15, "dimensions_of_bonding": 3, "is_polar": false, "nearest_neighbours_Å": {"Cu–As": 2.5, "Si–Si": 2.56, "Hf–As": 2.75}, "neighbours": {"Hf": "4 As at 2.75 Å, 4 Si at 2.78 Å, 4 Cu at 3.27 Å and 4 Hf at 3.62 Å", "Cu": "4 As at 2.50 Å, 4 Cu at 2.56 Å and 4 Hf at 3.27 Å [CuAs₄ tetrahedron, angles 93 to 119°]", "Si": "4 Si at 2.56 Å and 4 Hf at 2.78 Å", "As": "4 Cu at 2.50 Å and 4 Hf at 2.75 Å"}, "lowest_mixture_of_other_formulas": [{"formula": "HfAs", "space_group": "P6_3/mmc", "share_of_atoms": 0.5, "formation_energy_eV_per_atom": -1.151, "structure_is_from": "the Materials Project"}, {"formula": "Cu4Si", "space_group": "P2_13", "share_of_atoms": 0.312, "formation_energy_eV_per_atom": -0.081, "structure_is_from": "our own calculations"}, {"formula": "Si", "share_of_atoms": 0.188}], "energy_above_that_mixture_meV_per_atom": 12}, "notes_on_the_results": {"notes": ["Through its 4 As, Hf shares edges with 4 Hf and 4 Cu, and corners with 4 Hf (Hf–As–Hf 138°) and 8 Cu. Through its 4 As, Cu shares edges with 4 Hf and 4 Cu, and corners with 8 Hf and 4 Cu (Cu–As–Cu 93°). That count leaves out Si.", "The formation energy is relative to hcp Hf, fcc Cu, diamond Si and black As (not its usual form).", "The relaxed crystal is itself among the listed phases, one from the Materials Project, and the Materials Project or the COD lists a sample in its space group.", "No lower state came from starting with parallel spins.", "Its electrons could fill whole bands, but these overlap the next by at least 0.76 eV."]}, "run_times": {"relaxation_and_ground_state": ["r²SCAN single point, 5 runs (8 atoms): from 7 s (100 k-points, spin-polarised) to 15 s (726 k-points) on 4 vCPUs (AMD EPYC), summing to 56 s.", "r²SCAN relaxation, 2 runs (8 atoms): 11 s (128 k-points, 6 steps) and 15 s (300 k-points, 4 steps) on 4 vCPUs (AMD EPYC).", "r²SCAN single point with band energies, 3 runs (8 atoms, 384 k-points): from 10 s (bands at 7 k-points) to 18 s (bands at 178 k-points) on 4 vCPUs (AMD EPYC), summing to 41 s.", "r²SCAN single point with band energies (8 atoms, 384 k-points, bands at 548 k-points): 15 s on 16 vCPUs (AMD EPYC).", "r²SCAN single point with density of states (8 atoms, 128 k-points, 1,024-point k-mesh for the density of states): 14 s on 4 vCPUs (AMD EPYC).", "r²SCAN+SOC single point with density of states (8 atoms, 128 k-points, 1,024-point k-mesh for the density of states): 16 s on 16 vCPUs (AMD EPYC).", "Together these used 17 vCPU-minutes."]}}